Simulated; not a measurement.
{"material": "amorphous Co₇₀B₂₅Ga₅", "nominal_atomic_percent": {"B": 25.0, "Co": 70.0, "Ga": 5.0}, "how_its_cells_were_made": "The learned potential PET-OMat-S 1.0 cooled 4 melts of about 100 atoms (starting temperature 2400 to 2700 K) at 66 to 73 K/ps, with its pressure corrected to DFT's, to 45% of their starting temperature, and then to 300 K in a few ps. VASP, in r²SCAN at one k-point, with collinear spin from a ferromagnetic start, then relaxed each glass's atoms and volume at 0 K. So fast a quench leaves more disorder than a real glass has, and the composition may really crystallise or unmix.", "cell": "Number 1 of 4. One cell's values scatter about the glass's.", "atoms_in_the_cell": {"B": 25, "Co": 70, "Ga": 5}, "structure": {"method": "A learned potential's quench, relaxed in r²SCAN by VASP.", "cubic_cell_side_angstrom": 9.864, "positions_angstrom": {"B": [[8.59, 1.08, 8.1], [9.33, 3.94, 0.16], [7.41, 4.36, 2.82], [6.83, 1.93, 9.18], [7.06, 5.0, 7.98], [5.75, 3.45, 6.04], [0.48, 8.18, 6.94], [2.17, 3.31, 8.88], [3.01, 8.22, 2.15], [5.67, 9.05, 0.6], [7.47, 7.22, 5.79], [4.33, 2.07, 1.21], [0.44, 5.56, 0.29], [0.63, 0.71, 0.43], [6.59, 4.07, 4.42], [4.81, 0.62, 4.94], [4.2, 5.83, 5.14], [8.13, 1.45, 5.12], [5.74, 2.94, 0.32], [3.64, 2.9, 8.04], [9.07, 7.85, 3.15], [5.44, 0.33, 7.36], [2.89, 9.78, 9.27], [1.07, 2.86, 5.16], [1.65, 7.04, 0.14]], "Co": [[1.39, 6.11, 6.76], [1.13, 3.67, 3.37], [9.58, 2.27, 6.6], [3.5, 9.22, 3.86], [6.6, 9.5, 5.68], [2.54, 5.55, 8.91], [7.12, 7.68, 3.91], [3.97, 9.8, 1.24], [9.65, 9.69, 2.04], [6.07, 5.56, 6.12], [1.26, 8.39, 3.32], [0.48, 2.21, 8.89], [1.96, 3.34, 6.89], [9.26, 4.79, 2.03], [4.67, 1.39, 9.01], [6.15, 1.09, 1.14], [1.68, 8.93, 0.74], [1.48, 9.65, 5.78], [4.47, 3.79, 4.48], [3.93, 3.66, 0.01], [5.76, 5.68, 3.54], [8.61, 3.21, 4.07], [3.37, 6.62, 3.41], [3.88, 9.34, 6.33], [1.45, 3.86, 0.74], [0.37, 4.53, 8.25], [8.69, 8.53, 9.78], [7.69, 3.77, 6.22], [5.03, 7.66, 4.94], [9.03, 0.06, 6.27], [0.08, 4.52, 5.69], [5.19, 7.79, 2.25], [2.41, 7.58, 5.37], [4.32, 1.56, 3.16], [3.83, 6.78, 7.07], [9.8, 7.21, 1.42], [5.77, 3.45, 8.13], [7.75, 1.38, 2.77], [7.64, 3.2, 1.05], [8.46, 9.5, 4.08], [5.92, 9.71, 3.37], [6.46, 7.41, 9.68], [0.38, 9.71, 8.4], [6.77, 9.79, 8.81], [2.24, 8.2, 8.09], [5.66, 3.35, 2.39], [8.25, 5.64, 9.5], [3.15, 3.49, 2.43], [4.53, 8.85, 8.7], [9.43, 7.58, 5.27], [7.43, 8.91, 1.77], [2.46, 1.64, 0.37], [3.64, 7.4, 0.39], [2.45, 1.07, 7.62], [3.99, 4.48, 6.8], [0.29, 1.26, 4.22], [8.28, 8.22, 7.52], [4.53, 1.95, 6.5], [8.19, 3.26, 8.51], [8.51, 1.05, 0.23], [2.01, 0.83, 2.61], [2.0, 5.86, 1.73], [8.09, 5.57, 4.5], [6.29, 2.04, 4.66], [2.71, 1.69, 4.92], [0.21, 6.99, 8.63], [7.03, 1.61, 6.98], [5.15, 5.7, 8.74], [2.43, 4.78, 4.99], [8.55, 5.91, 6.99]], "Ga": [[9.85, 2.31, 1.88], [5.99, 7.73, 7.3], [7.4, 6.39, 1.8], [4.58, 5.45, 1.43], [0.68, 6.07, 3.8]]}}, "density": {"method": "The volume that VASP's r²SCAN gave after the learned potential's quench.", "known_error": "Against 31 measured amorphous metals it was 3% high on average, and its root-mean-square error in a change was 9%.", "g_per_cm3": 8.21}}